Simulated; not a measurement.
{"formula": "C4HCl2NO2", "space_group": "P2_1/c", "property": "relaxed structure and formation energy", "method": {"name": "r²SCAN+rVV10", "program": "dft", "known_error": "On molecular and organic crystals with hydrogen in our tests, none with a Hubbard U, it put 14 formation energies 0.1 eV per atom below their measured enthalpies, and made volumes 5% too small, on average. Its competing phases and elements may have used any of our builds. Put on one zero, their energies agreed within 0.13 meV per atom in nine of ten, but about one magnetic run in fifty ended in another state."}, "notes": ["The hull is built from a list of measured and predicted phases of these elements, in the same method. Most of those were relaxed by a learned potential and then loosely by DFT, which in a few left the potential's cell as it was.", "The cohesive energy is relative to free atoms, and not to free molecules.", "An organic compound can lie far above the hull and still keep, since its bonds change only over high barriers.", "The groups are judged by their atoms' distances, and leave out bonds to metals.", "A label such as C1 counts that element's sites, in the structure's order.", "The formation energy is relative to graphite, H₂ molecules, O₂ molecules, N₂ molecules and Cl₂ molecules.", "Another structure of this formula may hold other molecules, as an isomer does, and then isn't a form of the same compound.", "In a crystal of molecules, the gap in r²SCAN+rVV10 was typically 35 to 45% narrower than by G₀W₀ in our tests."], "values": {"formation_energy_eV_per_atom": -0.421, "energy_above_hull_meV_per_atom": 174, "cohesive_energy_eV_per_atom": 5.05, "band_gap_eV": 2.36, "gap_is_direct": false, "least_direct_gap_eV": 2.39, "density_g_per_cm3": 1.98, "volume_Å3_per_atom": 13.92, "magnetic_order": "none", "covalent_groups_of_non_metals_per_formula_unit": {"C4HCl2NO2": 1}, "dimensions_of_bonding": 0, "is_polar": false, "nearest_neighbours_Å": {"H–N": 1.03, "C–O": 1.21, "C–C": 1.34, "C–Cl": 1.68}, "neighbours": {"C1 and C3": "1 O at 1.21 Å, 1 N at 1.37 to 1.38 Å and 1 C at 1.50 Å", "C2 and C4": "2 C at 1.34 to 1.50 Å (108° apart) and 1 Cl at 1.68 Å", "H": "1 N at 1.03 Å, facing 1 O at 1.75 Å (N–H···O 170°)", "O1 and O2": "1 C at 1.21 Å", "N": "1 H at 1.03 Å and 2 C at 1.37 and 1.38 Å (C–N–C 111°)", "Cl1 and Cl2": "1 C at 1.68 Å"}, "lowest_mixture_of_other_formulas": [{"formula": "CO2", "space_group": "Pa-3", "share_of_atoms": 0.3, "formation_energy_eV_per_atom": -1.384, "structure_is_from": "the Materials Project"}, {"formula": "C", "share_of_atoms": 0.242}, {"formula": "C2Cl6", "space_group": "Pnma", "share_of_atoms": 0.233, "formation_energy_eV_per_atom": -0.301, "structure_is_from": "the Materials Project"}, {"formula": "NH4Cl", "space_group": "P-43m", "share_of_atoms": 0.15, "formation_energy_eV_per_atom": -0.706, "structure_is_from": "the Materials Project"}, {"formula": "N2", "space_group": "P4_2/mnm", "share_of_atoms": 0.075, "formation_energy_eV_per_atom": -0.047, "structure_is_from": "the Materials Project"}], "energy_above_that_mixture_meV_per_atom": 174}, "measured": ["Measured at 298 K: a = 7.274 Å, b = 8.086 Å, c = 10.350 Å and β = 101.35° (Pilati and Cozzi, CrystEngComm, 2011; COD 7206222). The relaxed volume is 6.7% smaller. In the measured cell, the relaxed fractional coordinates put every atom but H within 0.07 Å of its measured place, and every H within 0.22 Å. A measured place of H is often rough, above all where it was found with X-rays, which hardly see H and put it too near the atom that it is bonded to.", "Measured: volume 14.92 Å³/atom (298 K, diffraction)."], "structure": {"cell": {"a": 6.992, "b": 8.007, "c": 10.065, "beta": 98.92}, "sites": [["C", "4e", 0.1114, 0.2317, 0.3625], ["C", "4e", 0.2309, 0.1799, 0.978], ["C", "4e", 0.2629, 0.0347, 0.5041], ["C", "4e", 0.3208, 0.2036, 0.5613], ["H", "4e", 0.0784, 0.5276, 0.8209], ["O", "4e", 0.011, 0.2076, 0.7656], ["O", "4e", 0.3131, 0.6001, 0.0509], ["N", "4e", 0.1379, 0.0637, 0.3859], ["Cl", "4e", 0.243, 0.5294, 0.4881], ["Cl", "4e", 0.4746, 0.228, 0.7056]], "relaxed_in": "r²SCAN+rVV10", "before_relaxation": {"source": "a measured one from the Crystallography Open Database", "space_group": "P2_1/c", "cell": {"a": 7.274, "b": 8.086, "c": 10.35, "beta": 101.35}, "sites": [["C", "4e", 0.1134, 0.2355, 0.3616], ["C", "4e", 0.2321, 0.1782, 0.9768], ["C", "4e", 0.2631, 0.04, 0.503], ["C", "4e", 0.3199, 0.2076, 0.5591], ["H", "4e", 0.0855, 0.5073, 0.8343], ["O", "4e", 0.0159, 0.2039, 0.7662], ["O", "4e", 0.3127, 0.5918, 0.049], ["N", "4e", 0.1395, 0.0692, 0.3858], ["Cl", "4e", 0.2424, 0.5296, 0.4874], ["Cl", "4e", 0.4718, 0.2329, 0.7029]]}}, "notes_on_the_results": {"notes": ["DFT reaches this structure both by itself and after a learned potential has taken the relaxation's first steps. No distortion of lower symmetry was looked for, except any that an order of spins or orbitals brings, so the crystal may be unstable against one.", "Its volume ends 7% smaller than in the measured structure from which it began. The calculation leaves out thermal and zero-point expansion.", "The strongest bonds, judged by their lengths, form separate C₄HO₂NCl₂ groups, and the shortest contact between those is H–O at 1.75 Å. Between atoms other than H it is O–N at 2.76 Å.", "Another structure of this formula, a measured one (COD 7206225) in space group P4_32_12, lies 1 meV per atom below the crystal, which counts as a tie, and has nearly the same volume.", "The relaxed crystal is itself among the listed phases, and the Materials Project or the COD lists a sample in its space group.", "No moments survive from a start with parallel spins.", "The band gap is indirect, from the zone-boundary point k = (0.5, 0, 0) to a point near k = (0.5, 0.34, 0). At their nearest, the two edges' k-points lie 0.27 Å⁻¹ apart. The least direct gap lies at the zone-boundary point k = (0.5, 0, 0). Here k is in the reciprocal axes of the conventional cell."]}, "run_times": {"relaxation_and_ground_state": ["The learned potential PET-MAD, first guess at the structure, which DFT may not use (40 atoms): 26 s on 4 vCPUs (AMD EPYC).", "r²SCAN+rVV10 single point, 2 runs (40 atoms, 24 k-points, spin-polarised): 13 s each on 16 vCPUs (AMD EPYC).", "r²SCAN+rVV10 relaxation, 3 runs (40 atoms): from 12 s (12 k-points, 8 steps) to 32 s (24 k-points, 13 steps) on 16 vCPUs (AMD EPYC), summing to 61 s.", "r²SCAN+rVV10 single point with band energies, 2 runs (40 atoms, 24 k-points): 13 s (bands at 33 k-points) and 20 s (bands at 52 k-points) on 16 vCPUs (AMD EPYC).", "Together these used 34 vCPU-minutes."]}}